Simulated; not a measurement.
{"material": "amorphous Al₃₉Hf₃₄Ti₂₇ oxide", "family": "amorphous high-κ oxides", "design": {"base": "Al", "second": "Hf", "second_percent": 34, "third": "Ti", "third_percent": 27, "fourth": null, "fourth_percent": 0, "nitrogen": 0}, "nominal_atomic_percent": {"Al": 13.9, "Hf": 12.12, "O": 64.35, "Ti": 9.63}, "method": "One cell of this glass, which learned potentials quenched from the melt and DFT then relaxed. One cell's values scatter about the glass's. Springs kept the hot anions from pairing. So fast a quench leaves more disorder than a real glass has, and the composition may really crystallise or unmix. VASP then calculated the cells in r²SCAN+rVV10 at one k-point, without spin. A cell counts as relaxed if no force is over 0.15 eV/Å. A learned potential proposes how the ions follow a strain or a field, and directions in which it slides are pinned. That can leave one cell's modulus a fifth too high. The moduli are Voigt's averages, an upper bound. Neighbours are counted within 1.32 times the cation's usual distance to its three nearest anions, and their means are over the cations. The mean bond length averages each kind of bond's median. The formation energy is from the elements' crystals and molecules, whose runs had their own cutoff and k-meshes, with no correction. The electrons' responses are plain r²SCAN's. The spectrum is of independent electrons on a finer mesh, with the empty bands raised by HSE06's shift. Tauc's line is fitted where α is 30,000 to 200,000 per cm, and no gap is given where it ends well below the cells' lowest transitions. The index is at 633 nm, from ε∞ in a finite field, with that spectrum's dispersion.", "check_against_measurements": {"summary": "Against measurements on dense films and bulk glasses of oxides and oxynitrides, this method's mean error, and its root-mean-square error in a change, were: density 1% low and 5% (45 cases); Young's modulus 18% low and 21% (29 cases); index 1% high and 3% (34 cases); dielectric constant κ 3% low and 37% (76 cases); Tauc gap 13% low and 23% (31 cases, and 1 with no value). Over amorphous materials of all sorts, they were 1% high and 2% for 50 bond lengths, and 1% high and 13% for 53 coordination numbers. No formation energy or thermal conductivity was compared.", "properties": {"density": {"bar": "met", "least_change_taken_as_resolved": "12%"}, "Young's modulus": {"bar": "missed, with an error in a change of 21% (23% among films), against a bar of 11% and 64% for predicting no change", "least_change_taken_as_resolved": "26%"}, "refractive index": {"bar": "missed, with an error in a change of 4.1% among films, against a bar of 3.5% and 19% for predicting no change", "least_change_taken_as_resolved": "7%"}, "dielectric constant κ": {"bar": "missed, with an error in a change of 37% (45% among films), against a bar of 15% and 90% for predicting no change", "least_change_taken_as_resolved": "57%"}, "Tauc gap": {"bar": "missed, with an error in a change of 23%, against a bar of 9% and 39% for predicting no change", "least_change_taken_as_resolved": "26%"}, "mean bond length": {"bar": "missed, with an error in a change of 2.7% among films, against a bar of 2% and 22% for predicting no change", "least_change_taken_as_resolved": "4%"}, "mean coordination number": {"bar": "missed, with an error in a change of 13% (15% among films), against a bar of 10% and 69% for predicting no change", "least_change_taken_as_resolved": "17%"}}}, "atoms_in_the_cell": {"Al": 14, "Hf": 12, "O": 65, "Ti": 10}, "density_g_per_cm3": 5.79, "youngs_modulus_gpa": 155.388, "mean_coordination": 5.472, "mean_bond_length_angstrom": 1.964, "formation_energy_ev_per_atom": -3.414, "static_dielectric_constant": 16.264, "refractive_index": 2.038, "tauc_gap_ev": 4.563, "bulk_modulus_gpa": 123.986, "shear_modulus_gpa": 60.175, "electronic_dielectric_constant": 4.01, "hse06_gap_between_levels_at_gamma_ev": 4.367, "failures": [], "structure_from_the_learned_potential": {"cubic_cell_side_angstrom": 10.504, "positions_angstrom": {"Al": [[7.367, 8.406, 6.447], [0.25, 10.428, 1.875], [7.812, 5.012, 7.015], [7.432, 3.982, 9.632], [7.463, 4.721, 2.31], [5.985, 7.313, 2.859], [7.614, 9.672, 1.676], [3.08, 2.004, 5.968], [5.12, 5.764, 0.451], [4.28, 3.038, 10.005], [4.903, 8.652, 0.207], [1.004, 9.33, 9.28], [9.133, 7.381, 1.937], [9.458, 9.555, 4.324]], "Hf": [[8.58, 2.058, 3.53], [4.234, 9.746, 7.472], [0.032, 7.105, 6.533], [0.234, 6.002, 10.288], [2.844, 6.9, 8.626], [6.256, 2.407, 6.937], [8.769, 8.593, 9.117], [9.181, 1.572, 8.479], [6.203, 10.342, 4.497], [3.127, 4.903, 6.362], [6.442, 0.838, 9.985], [2.018, 8.059, 1.784]], "O": [[2.557, 9.055, 8.529], [9.002, 3.65, 2.249], [4.341, 7.722, 7.106], [5.766, 2.845, 9.034], [6.921, 8.166, 8.443], [0.108, 2.897, 7.72], [1.586, 9.857, 2.924], [3.973, 4.532, 0.264], [4.925, 1.728, 0.571], [2.464, 1.619, 4.289], [1.504, 5.211, 8.709], [2.195, 6.975, 0.054], [2.59, 1.619, 1.593], [6.861, 6.679, 6.38], [1.594, 0.84, 6.363], [0.366, 6.789, 1.768], [2.708, 7.451, 3.562], [8.038, 2.307, 10.314], [5.885, 9.907, 1.119], [6.196, 5.649, 3.268], [9.856, 1.427, 1.853], [4.166, 3.605, 3.249], [4.464, 3.299, 5.864], [9.399, 5.668, 7.104], [5.052, 9.918, 9.293], [5.284, 8.302, 4.112], [4.674, 0.465, 3.36], [7.531, 0.377, 2.954], [0.83, 9.44, 0.521], [0.347, 8.864, 5.194], [8.74, 5.913, 2.854], [9.164, 4.552, 10.096], [7.978, 3.321, 7.864], [9.508, 9.168, 2.5], [7.409, 7.985, 2.118], [0.187, 1.926, 9.915], [6.75, 4.139, 5.871], [10.138, 0.699, 4.278], [4.151, 5.38, 7.965], [3.126, 9.393, 5.523], [9.011, 8.384, 7.071], [1.911, 3.377, 6.141], [0.352, 7.643, 8.768], [0.132, 6.118, 4.771], [6.866, 5.368, 8.593], [4.778, 7.137, 9.645], [9.718, 3.35, 4.751], [9.051, 7.272, 0.111], [2.094, 6.699, 6.598], [5.984, 9.567, 6.374], [4.927, 7.214, 1.478], [7.878, 9.047, 4.822], [7.21, 0.843, 8.135], [8.079, 10.021, 10.493], [1.271, 4.12, 3.08], [0.891, 4.073, 0.412], [6.872, 3.303, 3.314], [9.336, 1.17, 6.545], [3.448, 9.34, 0.992], [2.898, 2.602, 8.991], [4.268, 5.791, 5.006], [6.699, 4.866, 0.677], [10.073, 10.174, 8.734], [4.388, 1.13, 6.846], [6.98, 1.505, 5.246]], "Ti": [[1.64, 10.207, 4.825], [3.77, 7.63, 4.954], [10.224, 4.871, 3.64], [1.317, 3.349, 9.126], [0.172, 2.15, 5.986], [5.82, 6.708, 7.934], [5.534, 4.222, 4.332], [4.069, 0.48, 1.7], [2.579, 2.862, 2.929], [9.82, 3.006, 0.639]]}}, "structure_relaxed_by_dft": {"cubic_cell_side_angstrom": 10.502, "positions_angstrom": {"Al": [[7.37, 8.414, 6.458], [0.249, 10.423, 1.863], [7.822, 5.001, 7.015], [7.433, 3.979, 9.626], [7.456, 4.711, 2.306], [5.981, 7.315, 2.864], [7.618, 9.673, 1.675], [3.082, 2.0, 5.948], [5.118, 5.777, 0.453], [4.286, 3.049, 10.013], [4.901, 8.663, 0.199], [1.009, 9.318, 9.276], [9.125, 7.38, 1.936], [9.449, 9.551, 4.316]], "Hf": [[8.573, 2.049, 3.538], [4.231, 9.745, 7.465], [0.039, 7.111, 6.533], [0.234, 5.999, 10.294], [2.851, 6.895, 8.629], [6.26, 2.4, 6.931], [8.768, 8.595, 9.117], [9.186, 1.561, 8.48], [6.199, 10.335, 4.503], [3.131, 4.894, 6.363], [6.439, 0.837, 9.987], [2.022, 8.049, 1.78]], "O": [[2.559, 9.038, 8.524], [8.996, 3.645, 2.253], [4.346, 7.72, 7.108], [5.767, 2.839, 9.033], [6.925, 8.163, 8.442], [0.106, 2.913, 7.733], [1.58, 9.848, 2.918], [3.967, 4.545, 0.268], [4.921, 1.734, 0.576], [2.464, 1.601, 4.278], [1.508, 5.212, 8.706], [2.192, 6.975, 0.052], [2.574, 1.62, 1.59], [6.869, 6.684, 6.382], [1.595, 0.848, 6.36], [0.362, 6.793, 1.774], [2.715, 7.446, 3.562], [8.039, 2.315, 10.319], [5.887, 9.91, 1.116], [6.195, 5.648, 3.261], [9.85, 1.422, 1.854], [4.158, 3.594, 3.254], [4.465, 3.295, 5.856], [9.407, 5.668, 7.109], [5.048, 9.922, 9.288], [5.28, 8.302, 4.118], [4.667, 0.458, 3.358], [7.527, 0.37, 2.959], [0.823, 9.424, 0.517], [0.342, 8.857, 5.186], [8.733, 5.908, 2.845], [9.17, 4.549, 10.084], [7.979, 3.314, 7.863], [9.501, 9.171, 2.49], [7.405, 7.987, 2.122], [0.196, 1.923, 9.927], [6.741, 4.144, 5.877], [10.129, 0.693, 4.272], [4.161, 5.374, 7.961], [3.123, 9.393, 5.531], [9.018, 8.39, 7.07], [1.911, 3.371, 6.121], [0.357, 7.635, 8.763], [0.113, 6.127, 4.768], [6.865, 5.357, 8.584], [4.786, 7.139, 9.642], [9.702, 3.353, 4.756], [9.051, 7.27, 0.109], [2.105, 6.688, 6.591], [5.986, 9.567, 6.382], [4.925, 7.229, 1.479], [7.874, 9.041, 4.826], [7.219, 0.837, 8.135], [8.08, 10.027, 10.487], [1.268, 4.118, 3.093], [0.889, 4.083, 0.419], [6.868, 3.304, 3.316], [9.344, 1.18, 6.543], [3.442, 9.344, 0.978], [2.904, 2.608, 8.999], [4.274, 5.788, 5.01], [6.693, 4.866, 0.67], [10.083, 10.172, 8.726], [4.395, 1.13, 6.822], [6.986, 1.506, 5.243]], "Ti": [[1.634, 10.205, 4.82], [3.764, 7.627, 4.962], [10.211, 4.87, 3.637], [1.317, 3.358, 9.136], [0.18, 2.181, 5.999], [5.819, 6.697, 7.919], [5.532, 4.223, 4.334], [4.054, 0.484, 1.698], [2.572, 2.858, 2.93], [9.811, 2.995, 0.645]]}}, "run_times": ["melt and quench on the learned potential PET-MAD-S 1.6 (with VASP's single points, to correct its pressure), 6 runs (98 to 101 atoms): 7,170 to 9,465 s each on 4 vCPUs (AMD EPYC).", "r²SCAN+rVV10 relaxation in VASP, 6 runs (98 to 101 atoms): 324 to 812 s each on 16 vCPUs (AMD EPYC, Intel Xeon).", "r²SCAN response to a field in VASP, 4 runs (98 to 101 atoms): 1,383 to 2,356 s each on 16 vCPUs (AMD EPYC).", "r²SCAN+rVV10 force constants in VASP, 4 runs (98 to 101 atoms): 525 to 1,514 s each on 16 vCPUs (AMD EPYC, Intel Xeon).", "r²SCAN+rVV10 elastic constants in VASP, 6 runs (98 to 101 atoms): 1,073 to 2,122 s each on 16 vCPUs (AMD EPYC, Intel Xeon).", "HSE06 levels in VASP, 4 runs (98 to 101 atoms): 224 to 459 s each on 16 vCPUs (AMD EPYC).", "r²SCAN optical spectrum in VASP, 4 runs (98 to 101 atoms): 751 to 1,011 s each on 16 vCPUs (AMD EPYC)."]}